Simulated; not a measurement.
{"formula": "BeGeN2", "space_group": "I-42d", "property": "point defect", "of": {"defect": "N vacancy"}, "method": {"name": "DD-RSH-CAM supercell at one k-point, with the atoms held where r²SCAN left them after a search in PBEsol, and corrected for its size", "program": "VASP 6.6.1, with our DFT code for the band gap and the permittivities, and pydefect 0.10.1 for the correction", "known_error": "Seven anion vacancies' levels were 0.2 eV from measured ones on average."}, "notes": ["Charges from +3 to −3 were calculated, in a supercell of 96 atoms whose images lie 9.8 Å apart. There, at one mean-value k-point, away from Γ, VASP relaxed 19 defect structures with PBEsol, and then, with r²SCAN, the best at each charge that the defect held. A relaxation stops, often at its first step in the second functional, once it is predicted to gain under 4 meV more in the first or 8 meV in the second, and that gain is counted. One that runs out of steps may have up to 50 meV left. The size correction (after Kumagai and Oba) uses a static permittivity of 8.9 to 9.5 by axis.", "The remaining notes are on the crystal's structure and ground state.", "The gap in r²SCAN is typically 20 to 30% too narrow, by our tests."], "caution": "Some of these results are doubtful; see the notes after them.", "values": {"host_band_gap_eV": 5.13, "stable_charges": [3, 1, 0, -1], "further_charges_may_be_stable": true, "transition_levels": [{"charges": "+3/+1", "above_valence_band_eV": 0.49, "below_conduction_band_eV": 4.65}, {"charges": "+1/0", "above_valence_band_eV": 3.69, "below_conduction_band_eV": 1.44}, {"charges": "0/-1", "above_valence_band_eV": 4.35, "below_conduction_band_eV": 0.79}]}, "structure": {"cell": {"a": 4.177, "c": 8.429}, "sites": [["Be", "4a", 0, 0, 0], ["Ge", "4b", 0, 0, 0.5], ["N", "8d", 0.2321, 0.25, 0.125]], "relaxed_in": "r²SCAN", "starting_structure": "a calculated one from the Alexandria database"}, "ground_state": {"method": "r²SCAN", "program": "our DFT code", "energy_above_hull_meV_per_atom": 0, "magnetic_order": "none"}, "notes_on_the_results": {"notes": ["VASP then ran DD-RSH-CAM on seven of the defect's structures and on the perfect cell, with the atoms held. Those are the states that were stable in r²SCAN or might become so, and the hybrid hasn't tested any other charge. The valence-band top is the perfect cell's highest level, moved by r²SCAN's step from its k-point to the true top, and the gap of 5.1 eV is DD-RSH-CAM's by our DFT code. DD-RSH-CAM's share of exact exchange falls from 100% at short range to 20% at long range, which is the inverse of the crystal's electronic permittivity, and is half way between at 0.3 Å.", "As the Fermi level rises through the gap, the defect's charge goes from +3 to +1, then 0, then −1. (+3/+1) lies 0.49 eV above the valence-band top and 4.65 eV below the conduction-band bottom. It takes more than one electron at once, but there the charge +2 lies 0.09 eV higher, so near that a negative U isn't shown. (+1/0) lies 3.69 eV above the valence-band top and 1.44 eV below the conduction-band bottom. (0/−1) lies 4.35 eV above the valence-band top and 0.79 eV below the conduction-band bottom.", "Counting from the valence-band top, the study from r²SCAN's energies, in HSE06's gap of 4.5 eV, has (+1/0) at 3.13 eV; (0/−1) at 3.83 eV. That puts (+1/0) 1.33 eV and (0/−1) 0.63 eV below HSE06's conduction-band bottom.", "At a charge of +3, its 2 nearest Be (at first 1.77 Å away) move about 0.4 Å outwards, and its 2 nearest Ge (at first 1.86 Å away) move about 0.35 Å outwards. At a charge of +1, its 2 nearest Be (at first 1.77 Å away) move about 0.35 Å outwards, and its 2 nearest Ge (at first 1.86 Å away) move about 0.1 Å inwards. At a charge of 0, with one unpaired electron and 75% of the atoms' spin on two Ge and two N, its 2 nearest Be (at first 1.77 Å away) move about 0.25 Å outwards, and its 2 nearest Ge (at first 1.86 Å away) move about 0.1 Å inwards. At a charge of −1, its 2 nearest Be (at first 1.77 Å away) move about 0.15 Å outwards, and its 2 nearest Ge (at first 1.86 Å away) move about 0.15 Å inwards.", "Another form of this crystal is 3 meV per atom lower, so this one may be unstable to a distortion that this supercell can't hold."]}, "run_times": {"this_property": ["Our DFT code, r²SCAN DFPT permittivity and Born charges with their ground state (8 atoms, 128 k-points, further k-points of its own for the field's response): 12 s on 4 vCPUs (AMD EPYC).", "Our DFT code, RPA@r²SCAN dielectric matrix at one q-point with its ground state (8 atoms, 9 k-points, 660 empty bands, 150 eV screening cutoff): 9 s on 4 vCPUs (AMD EPYC).", "Our DFT code, DD-RSH-CAM single point (8 atoms, 75 k-points): 11 s on 16 vCPUs (AMD EPYC).", "Our DFT code, DD-RSH-CAM's screened stand-in single point with band energies (8 atoms, 75 k-points, bands at 1 k-point): 17 s on 16 vCPUs (AMD EPYC).", "Our DFT code, r²SCAN single point (8 atoms, 128 k-points): 6 s on 4 vCPUs (AMD EPYC).", "Our DFT code, HSE06 single point with band energies (8 atoms, 75 k-points, bands at 1 k-point): 10 s on 16 vCPUs (AMD EPYC).", "Our DFT code, r²SCAN single point with band energies (8 atoms, 245 k-points, bands at 4 k-points): 4 s on 4 vCPUs (AMD EPYC).", "Our DFT code, r²SCAN DFPT Γ-point phonons, permittivity and Born charges with their ground state (8 atoms, 128 k-points, further k-points of its own for the field's response): 21 s on 4 vCPUs (AMD EPYC).", "pydefect, finite-size charge corrections, 28 runs: 2 to 4 s each on 4 vCPUs (AMD EPYC), summing to 72 s.", "Its runs, timed or not, include those on the perfect crystal, and the semilocal search for the defect's structures."]}}